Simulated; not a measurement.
{"formula": "Mg7Zn3", "space_group": "P6_3mc", "property": "Bader charges", "method": {"name": "r²SCAN, with Bader's analysis of the density", "program": "our DFT code", "known_error": "In our tests on over 100 crystals, our DFT code's and VASP's mean charges of an element differed by 0.01 e in the median, and by about 0.3 e at most, in perchlorates, where our DFT code's match a calculation with all the electrons."}, "notes": ["Sites are numbered by element in the order of the structure's list, and are given only where an element's atoms differ by 0.05 e or more.", "A Bader charge is not an oxidation state: in a salt it's usually smaller, and in an alloy it also counts how the atoms share the space.", "Our own script averages the atoms' charges, and gives any maximum of the density on a bond between two like atoms of a non-metal or metalloid to those atoms.", "Electrons between the atoms, as in an electride, count as an atom's unless the density has a maximum there."], "values": {"mean_charges_e": {"Mg": 1.08, "Zn": -2.53}, "charges_of_unlike_sites_e": {"Mg1": -0.24, "Mg2": 1.22, "Mg3": 1.39}, "mean_basin_volumes_Å3": {"Mg": 11.7, "Zn": 39.9}}, "structure": {"cell": {"a": 8.286, "c": 6.781}, "sites": [["Mg", "2b", "1/3", "2/3", 0], ["Mg", "6c", 0.1244, 0.8756, 0.0575], ["Mg", "6c", 0.4632, 0.5368, 0.3513], ["Zn", "6c", 0.2209, 0.7791, 0.6741]], "relaxed_in": "r²SCAN", "starting_structure": "a calculated one from the Alexandria database"}, "ground_state": {"method": "r²SCAN", "program": "our DFT code", "energy_above_hull_meV_per_atom": 43, "magnetic_order": "none"}, "run_times": {"this_property": ["Our DFT code, r²SCAN single point with Bader charges (20 atoms, 288 k-points): 42 s on 16 vCPUs (Intel Xeon)."]}}